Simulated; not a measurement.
{"formula": "CaPdF4", "space_group": "P2_1/c", "property": "relaxed structure and formation energy", "method": {"name": "r²SCAN", "program": "dft", "known_error": "On oxides and halides in our tests, it missed measured formation enthalpies by 0.07 eV per atom and volumes by 1% on average. Its competing phases and elements may have used any of our builds. Put on one zero, their energies agreed within 0.13 meV per atom in nine of ten, but about one magnetic run in fifty ended in another state."}, "notes": ["DFT took every step of the relaxation. No distortion of lower symmetry was looked for, except any that an order of spins or orbitals brings, so the crystal may be unstable against one.", "The hull is built from a list of measured and predicted phases of these elements, in the same method. Most of those were relaxed by a learned potential and then loosely by DFT, which in a few left the potential's cell as it was.", "In our tests the cohesive energies of 22 transition metals missed by 0.4 eV per atom on average, and a compound carries its elements' errors in proportion.", "A label such as F1 counts that element's sites, in the structure's order.", "The formation energy is relative to fcc Ca, fcc Pd (ferromagnetic in r²SCAN, unlike the real metal; the moments lower that metal by about 10 meV per Pd atom) and F₂ molecules.", "r²SCAN can choose the wrong magnetic order, or give one to a crystal that really has none."], "caution": "Some of these results are doubtful; see the notes after them.", "values": {"formation_energy_eV_per_atom": -2.792, "energy_above_hull_meV_per_atom": 37, "cohesive_energy_eV_per_atom": 4.41, "band_gap_eV": 2.07, "gap_is_direct": false, "least_direct_gap_eV": 2.13, "density_g_per_cm3": 4.54, "volume_Å3_per_atom": 13.55, "magnetic_order": "antiferromagnetic", "kind_of_order_is_decided_in_this_method": true, "net_moment_μB_per_formula_unit": 0.0, "dimensions_of_bonding": 3, "is_polar": false, "nearest_neighbours_Å": {"Pd–F": 2.15, "Ca–F": 2.24}, "neighbours": {"Ca": "6 F (2 at 2.24, 2 at 2.26 and 2 at 2.34 Å) [CaF₆ octahedron, angles 75 to 105°; 2 more F at 2.97 Å]", "Pd": "6 F (2 at 2.15, 2 at 2.20 and 2 at 2.21 Å) [PdF₆ octahedron, angles 79 to 101°]", "F1": "1 Pd at 2.15 Å and 2 Ca at 2.24 and 2.26 Å", "F2": "2 Pd at 2.20 and 2.21 Å and 1 Ca at 2.34 Å"}, "shortest_distances_of_other_pairs_Å": {"Ca–Pd": 3.78, "Ca–Ca": 3.88, "Pd–Pd": 3.88}, "lowest_mixture_of_other_formulas": [{"formula": "CaF2", "space_group": "Fm-3m", "share_of_atoms": 0.5, "formation_energy_eV_per_atom": -4.245, "structure_is_from": "the Materials Project"}, {"formula": "PdF2", "space_group": "Pa-3", "share_of_atoms": 0.5, "formation_energy_eV_per_atom": -1.412, "structure_is_from": "the Materials Project"}], "energy_above_that_mixture_meV_per_atom": 37}, "measured": ["Measured on CaPdF4 (KBrF4 type, I4/mcm): density 4.58 g/cm³ (X-ray).", "Measured on CaPdF4 (KBrF4 type, I4/mcm): density 4.59 g/cm³ (pycnometry)."], "structure": {"cell": {"a": 5.403, "b": 5.481, "c": 5.494, "beta": 92.23}, "sites": [["Ca", "2a", 0, 0, 0], ["Pd", "2d", 0.5, 0, 0.5], ["F", "4e", 0.1683, 0.1639, 0.3461], ["F", "4e", 0.3308, 0.6839, 0.3079]], "relaxed_in": "r²SCAN", "before_relaxation": {"source": "a calculated one from the Alexandria database", "space_group": "P2_1/c", "cell": {"a": 5.524, "b": 5.536, "c": 5.554, "beta": 92.57}, "sites": [["Ca", "2a", 0, 0, 0], ["Pd", "2d", 0.5, 0, 0.5], ["F", "4e", 0.168, 0.1631, 0.3471], ["F", "4e", 0.3267, 0.6829, 0.3073]]}}, "notes_on_the_results": {"notes": ["Through its 6 F, Ca shares corners with 4 Ca (Ca–F–Ca 119°) and 8 Pd. Through its 6 F, Pd shares corners with 8 Ca and 4 Pd (Pd–F–Pd 123°).", "Started from a learned potential's guess instead, DFT relaxes the crystal into another form, which isn't clearly lower.", "Another structure of this formula, one from the Materials Project in space group I4/mcm, lies 29 meV per atom below the crystal. That structure has a formation energy of −2.821 eV per atom and 13.4 Å³ per atom, and is listed with 12 atoms in its primitive cell. On its own mesh of k-points, that structure's gap is 1.5 eV in r²SCAN. The Materials Project or the COD lists a sample in that space group.", "The PdF₂ in the mixture lies 2 meV per atom below its usual form, which is in space group P4_2/mnm (COD 2310524).", "The band gap is indirect, from the zone-boundary point k = (0, 0.5, 0.5) to the zone-boundary point k = (0, 0, 0.5). The least direct gap lies at the zone-boundary point k = (0, 0.5, 0.5). Here k is in the reciprocal axes of the conventional cell.", "Without a U, the gap in r²SCAN of a compound with moments on an open d shell can be several times too narrow."]}, "run_times": {"relaxation_and_ground_state": ["The learned potential PET-MAD, first guess at the structure, which DFT may not use (12 atoms): 15 s on 4 vCPUs (AMD EPYC).", "r²SCAN single point, 17 runs: from 6 s (12 atoms, 36 k-points, light settings) to 21 s (24 atoms, 24 k-points, spin-polarised, light settings) on 4 vCPUs (AMD EPYC), summing to 3.4 min.", "r²SCAN single point, 4 runs (spin-polarised): from 6 s (24 atoms, 20 k-points, light settings) to 15 s (12 atoms, 250 k-points) on 16 vCPUs (AMD EPYC), summing to 42 s.", "r²SCAN relaxation, 2 runs (12 atoms, 54 k-points): 13 s (6 steps) and 13 s (4 steps) on 4 vCPUs (AMD EPYC).", "r²SCAN relaxation, 4 runs (12 atoms): from 7 s (36 k-points, spin-polarised, 5 steps) to 10 s (54 k-points, spin-polarised, 6 steps) on 16 vCPUs (AMD EPYC), summing to 33 s.", "r²SCAN single point with band energies, 2 runs (12 atoms, 250 k-points, spin-polarised): 21 s (bands at 37 k-points) and 28 s (bands at 198 k-points) on 16 vCPUs (AMD EPYC).", "Together these used 49 vCPU-minutes."]}}